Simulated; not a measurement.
{"formula": "ZnMnTeSe", "space_group": "R3m", "property": "phonon spectrum", "method": {"name": "harmonic phonons by finite displacements in r²SCAN+rVV10", "program": "The DFT code for the forces and phonopy 4.13 for the dynamical matrices, with our own scripts for the force constants, their interpolation and the sums", "known_error": "In our tests of r²SCAN on magnetic insulators, mostly with a U, the highest optical frequency at Γ, without any longitudinal shift, was typically 1% from the measured one and at worst 35% (17 crystals), and the entropy, which lacks the spins' part, up to 22% too low (4). Those tests had phonopy's usual interpolation, and not this one, which hasn't been tested against measurement. It's least sure for the softest sound waves, which it can make too stiff or too soft, and so for the displacements, above all in layers, chains or molecules."}, "notes": ["The force constants are from frozen waves at 6 distinct wavevectors, on a superlattice that is at least 8 Å across. One further wave was calculated apart, and the interpolation doesn't use it.", "Its magnetic state has less symmetry than its space group, as has any distortion that comes with it, which can split modes, and where it makes two kinds of one named point, the softer is listed.", "The LO–TO splitting is from Born charges and ε∞ found by perturbation theory with PBEsol+U, on the crystal as relaxed in PBEsol+U, with a U of 3.9 eV on Mn, so the longitudinal modes and the highest frequency are less sure than the rest.", "The optical frequencies at Γ are without the shift of the longitudinal modes.", "On a superlattice under 10 Å across the displacements may be off by 5% or more, since it has few of the long waves on which they rest.", "The sums over the modes are given whether or not the crystal survives to each temperature, and leave out anharmonicity, thermal expansion and the spins' part.", "An instability between the calculated wavevectors could be missed, as could a weak one to a uniform strain.", "The Debye temperature is that of a Debye spectrum with the same mean frequency, and can lie far from the usual one, which rests on the sound waves.", "Wavevectors q are in the reciprocal axes of the conventional cell.", "The values leave out spin–orbit coupling.", "The remaining notes are on the crystal's structure and ground state.", "Without a U, the gap in r²SCAN+rVV10 of a compound with moments on an open d shell can be several times too narrow.", "With spin–orbit coupling a gap in r²SCAN+rVV10 is usually too narrow, so it needn't be nearer the real one than the gap without.", "r²SCAN+rVV10 can choose the wrong magnetic order, or give one to a crystal that really has none."], "caution": "The crystal's structure or ground state is in some doubt; see the notes after the results.", "values": {"has_imaginary_modes": false, "highest_frequency_cm-1": 238, "optical_frequencies_at_gamma_cm-1": [44, 44, 142, 184, 184, 186, 203, 211, 217], "highest_longitudinal_frequency_at_gamma_cm-1": 238, "frequencies_at_zone_boundary_cm-1": {"q = (0, 0, 3/2)": [29, 30, 41, 41, 81, 107, 184, 184, 204, 210, 217, 225], "q = (0, 1/2, 1)": [42, 44, 59, 60, 145, 160, 185, 185, 191, 199, 209, 211], "q = (1/2, 0, 1/2)": [49, 60, 70, 74, 138, 139, 184, 184, 195, 206, 208, 208]}, "dispersion_cm-1": {"(ζ, 0, 0)": {"ζ = 0": [0, 0, 0, 44, 45, 142, 184, 186, 193, 203, 211, 238], "ζ = 3/8*": [43, 53, 60, 80, 122, 149, 183, 185, 190, 203, 209, 217], "ζ = 3/4*": [42, 42, 52, 75, 103, 124, 184, 185, 196, 207, 209, 225], "ζ = 9/8*": [26, 43, 48, 51, 74, 120, 184, 185, 199, 210, 212, 228], "ζ = 3/2": [42, 44, 59, 60, 145, 160, 185, 185, 191, 199, 209, 211]}, "(ζ, ζ, 0)": {"ζ = 0": [0, 0, 0, 44, 45, 142, 184, 186, 192, 203, 212, 237], "ζ = 1/6*": [35, 56, 66, 77, 97, 142, 181, 185, 190, 203, 213, 223], "ζ = 1/4*": [46, 70, 77, 84, 123, 149, 175, 187, 191, 202, 206, 218], "ζ = 1/3*": [53, 58, 83, 93, 139, 147, 173, 187, 192, 195, 202, 221], "ζ = 1/2": [42, 44, 59, 61, 145, 159, 184, 185, 192, 199, 208, 214]}, "(0, 0, ζ)": {"ζ = 0": [0, 0, 0, 44, 45, 142, 184, 184, 195, 211, 217, 227], "ζ = 3/8*": [10, 10, 25, 44, 44, 138, 184, 184, 197, 211, 217, 227], "ζ = 3/4*": [19, 20, 43, 43, 49, 129, 184, 184, 200, 211, 217, 226], "ζ = 9/8*": [26, 27, 42, 42, 70, 116, 184, 184, 203, 210, 217, 226], "ζ = 3/2": [29, 30, 41, 41, 81, 107, 184, 184, 204, 210, 217, 225]}}, "density_of_states": {"bin_width_cm-1": 20, "percent_of_modes": [0, 4, 16, 12, 4, 2, 7, 6, 2, 24, 20, 3]}, "mean_frequency_cm-1": 140, "mean_frequency_by_element_cm-1": {"Zn": 146, "Mn": 157, "Te": 115, "Se": 142}, "debye_temperature_of_the_mean_frequency_K": 268, "widest_gap_cm-1": 13, "branch_groups": [{"branches": 6, "range_cm-1": [0, 160], "kinetic_energy_percent": {"Te": 34, "Se": 28, "Mn": 19, "Zn": 19}}, {"branches": 6, "range_cm-1": [173, 238], "kinetic_energy_percent": {"Zn": 31, "Mn": 31, "Se": 22, "Te": 16}}], "zero_point_energy_meV_per_atom": 26.0, "vibrational_free_energy_meV_per_atom": {"50 K": 25, "100 K": 19, "200 K": -5, "298 K": -41, "600 K": -193, "1000 K": -454}, "vibrational_entropy_J_per_K_mol_atoms": {"50 K": 6.3, "100 K": 15.7, "200 K": 29.9, "298 K": 39.2, "600 K": 56.2, "1000 K": 68.9}, "isochoric_heat_capacity_J_per_K_mol_atoms": {"50 K": 9.5, "100 K": 17.6, "200 K": 22.6, "298 K": 23.8, "600 K": 24.7, "1000 K": 24.8}, "isochoric_specific_heat_at_298_K_J_per_g_K": 0.292, "mean_on_site_force_constant_N_per_m": {"Zn": 97, "Mn": 94, "Te": 125, "Se": 114}, "rms_displacement_along_one_axis_at_298_K_Å": {"Zn": 0.131, "Mn": 0.13, "Te": 0.116, "Se": 0.121}, "rms_displacement_along_one_axis_at_0_K_Å": {"Zn": 0.05, "Mn": 0.052, "Te": 0.041, "Se": 0.046}, "rms_displacement_by_axis_at_298_K_Å": {"Zn": {"c": 0.137, "perpendicular to c": 0.128}, "Mn": {"c": 0.131, "perpendicular to c": 0.129}, "Te": {"c": 0.118, "perpendicular to c": 0.115}, "Se": {"c": 0.123, "perpendicular to c": 0.12}}}, "structure": {"cell": {"a": 4.222, "c": 20.557}, "sites": [["Zn", "3a", 0, 0, 0], ["Mn", "3a", 0, 0, 0.4881], ["Te", "3a", 0, 0, 0.6211], ["Se", "3a", 0, 0, 0.1193]], "relaxed_in": "r²SCAN+rVV10", "starting_structure": "a calculated one from the Alexandria database"}, "ground_state": {"method": "r²SCAN+rVV10", "program": "dft", "energy_above_hull_meV_per_atom": 37, "magnetic_order": "antiferromagnetic"}, "notes_on_the_results": {"notes": ["For the interpolation, each force constant, apart from the dipoles' part, which is summed by Ewald's method, is shared among its pair's periodic images, with weights that fall as the seventh power of their distance, and the shares are then adjusted to meet Born and Huang's conditions of rotational invariance and zero stress. That leaves the modes at the superlattice's own wavevectors as they were calculated.", "Calculated apart, the lowest mode is 20 cm⁻¹ at q = (0, 1/8, 1/4), where the interpolation gives 18.", "The zone's boundary is listed only where a wave doubles the cell. The softest mode there has 53% of its kinetic energy on Te and 31% on Zn, and moves the atoms mostly perpendicular to c.", "The forces are those of its calculated antiferromagnetic order at 0 K.", "The dispersion's lines are in the reciprocal axes of the conventional cell, and run from Γ up to the wave that doubles the primitive cell. A point with * is interpolated, which is least sure for the lowest branches, and can make a real mode imaginary, or an imaginary one real. At ζ = 0 the longitudinal modes have their shift for that direction. On a superlattice under 10 Å across, a low mode with * can be off by half or more, as one was in our test of HfVGe. The moments make some equivalent directions unlike. Each line is only one of those, and its indices don't say which.", "The remaining notes are on the crystal's structure and ground state.", "A non-collinear magnetic order, of which none was calculated, is likely to be lower.", "In its magnetic order, a distortion strains the crystal by up to 0.3%, which is averaged out in the structure that is given."]}, "run_times": {"this_property": ["r²SCAN+rVV10 single point, 74 runs (spin-polarised): from 8 s (8 atoms, 120 k-points) to 1.9 min (64 atoms, 16 k-points) on 16 vCPUs (AMD EPYC), summing to 33 min.", "PBEsol+U single point, 2 runs (8 atoms, spin-polarised): 13 s (48 k-points) and 30 s (200 k-points) on 4 vCPUs (AMD EPYC).", "PBEsol+U relaxation (8 atoms, 48 k-points, spin-polarised, 5 steps): 20 s on 4 vCPUs (AMD EPYC).", "PBEsol+U single point with band energies (8 atoms, 200 k-points, bands at 108 k-points, spin-polarised): 19 s on 16 vCPUs (AMD EPYC).", "PBEsol+U single point with band energies (8 atoms, 200 k-points, bands at 11 k-points, spin-polarised): 28 s on 4 vCPUs (AMD EPYC).", "PBEsol+U DFPT permittivity and Born charges with their ground state (8 atoms, 80 k-points, 360-point k-mesh for the density and further k-points of its own for the field's response, spin-polarised): 92 s on 16 vCPUs (AMD EPYC).", "phonopy, phonon spectrum and thermal properties from given force constants (4 atoms): 2 s on 4 vCPUs (AMD EPYC).", "phonopy, phonon spectrum and thermal properties from given force constants (4 atoms): 3 s on 1 vCPU (Intel Xeon).", "phonopy, phonon density of states from given force constants (4 atoms): 1 s on 1 vCPU (Intel Xeon).", "phonopy, phonon dispersion from given force constants (4 atoms): 1 s on 1 vCPU (Intel Xeon).", "Together these used 9.5 vCPU-hours."]}}